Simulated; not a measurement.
{"formula": "Pd2O3", "space_group": "C2/m", "property": "orbital make-up of the electronic states", "method": {"name": "r²SCAN, with Löwdin's projections of the states", "program": "our DFT code", "known_error": "In our tests on 61 crystals, our DFT code and VASP agreed within 0.05 eV on a centre and 1 point on a share nine times in ten, but another choice of orbitals often changes a share by 10 to 60% of itself, and typically moves a centre by 0.1 eV, or by 0.3 for an early metal's d and 0.7 for a metal's p."}, "notes": ["Our DFT code projects the states on free atoms' orbitals, made orthogonal by Löwdin's method, and our own script averages over energy, so counts and shares are approximate.", "A shell's centre is the mean energy of the middle 80% of its filled states, over all its element's atoms, and its marks are the means around their 10% and 90% points. Its count includes its share of the bonds, so a formally empty shell has one too.", "What a shell has below the lowest energy that is counted, as in the 2s bands of N, O and F, is left out, so its count can be short.", "Energies are from the Fermi level, and states are counted down to −12 eV. A shell may have gaps between its marks, so its centre is a mean and needn't be a level. Weight in a distant band can pull a mark far out, and the centre too.", "Densities of states are of both spins, and are converged to about 5%, except beside narrow peaks and in dips. Those at the Fermi level are averaged over about 0.1 eV, so beside a steep edge they take in its tail.", "The rest of the states lies in shells that aren't named, such as most elements' outer s, or in no orbital, as between the atoms. Most metals' empty p shells aren't projected on, so their neighbours' counts and shares take in part of that weight.", "The remaining notes are on the crystal's structure and ground state.", "Without a U, r²SCAN can turn an insulating oxide or halide with moments into a metal.", "r²SCAN can give a metal moments that are too large, or that the real one lacks, and can choose the wrong order."], "values": {"filled_shells": {"Pd 4d": {"electrons_per_atom": 8.2, "centre_eV": -3.41, "lower_mark_eV": -6.8, "upper_mark_eV": -1.1}, "O 2p": {"electrons_per_atom": 4.8, "centre_eV": -4.43, "lower_mark_eV": -7.1, "upper_mark_eV": -1.2}}, "states_at_the_fermi_level_per_eV_per_atom": 0.15, "mean_states_per_eV_per_atom_in_ranges_from_the_fermi_level": {"−1.5 to 0 eV": 0.6, "−0.3 to 0 eV": 0.2, "0 to 0.3 eV": 0.14, "0 to 1.5 eV": 0.38}, "shares_at_the_fermi_level_percent": {"Pd 4d": 60, "O 2p": 30, "the rest": 9}, "states_at_the_fermi_level_per_eV_per_atom_of_its_element": {"Pd 4d": 0.22, "O 2p": 0.075}}, "structure": {"cell": {"a": 11.932, "b": 3.075, "c": 6.32, "beta": 102.12}, "sites": [["Pd", "2a", 0, 0, 0], ["Pd", "2d", 0, 0.5, 0.5], ["Pd", "4i", 0.2486, 0, 0.7432], ["O", "4i", 0.1727, 0, 0.0763], ["O", "4i", 0.3298, 0, 0.4463], ["O", "4i", 0.4761, 0, 0.1852]], "relaxed_in": "r²SCAN", "starting_structure": "a calculated one from the Open Quantum Materials Database"}, "ground_state": {"method": "r²SCAN", "program": "our DFT code", "energy_above_hull_meV_per_atom": 6, "magnetic_order": "antiferromagnetic"}, "notes_on_the_results": {"notes": ["Within 1.5 eV of the Fermi level the density of states, per eV and atom and averaged over about 0.1 eV, is highest (1.14) at the lower end of that range. Within 1.5 eV of the Fermi level it is lowest (0.13) at +0.20 eV.", "The remaining notes are on the crystal's structure and ground state.", "The crystal lies 6 meV per atom above another structure of this formula, one from OQMD in space group Cmmm."]}, "run_times": {"this_property": ["Our DFT code, r²SCAN single point with density of states (20 atoms, 216 k-points, 1,386-point k-mesh for the density of states, spin-polarised): 2.1 min on 16 vCPUs (AMD EPYC)."]}}